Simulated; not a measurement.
{"formula": "AgNiO2", "space_group": "R-3m", "property": "electric field gradients and quadrupole couplings", "method": {"name": "r²SCAN+U (U = 2.4 eV on Ni)", "program": "our DFT code", "known_error": "In our tests on 74 crystals, none a known magnet or with a U, 83 quadrupole couplings lay typically 10% from the measured ones, but small ones can be far off, and in four salts with nearly degenerate d orbitals Fe's Mössbauer splittings were mostly 1.6 to 3 times too large."}, "notes": ["The gradients are for atoms at rest. Vzz is the tensor's principal value of largest size. A coupling is the size of eQVzz/h, for the isotope's tabulated quadrupole moment Q (Stone, IAEA, INDC(NDS)-0833, 2021).", "The gradient at Ni is less sure than the known error says. In our repeats of gradients over 0.3 × 10²¹ V/m² that passed our other checks, our DFT code's and VASP's sizes differed by over a quarter at 17 of 48 sites of Ni and 12 of 44 of Ir, against 4% of all others.", "The gradients are those of the magnetic state, whose order, uneven filling of the orbitals or slight distortion can give a site a gradient or an asymmetry that the structure's symmetry forbids. Where it makes a site's atoms differ, the largest is given. An NQR line leaves out the hyperfine field of that order, which would split it.", "The remaining notes are on the crystal's structure and ground state.", "r²SCAN+U can choose the wrong magnetic order, or give one to a crystal that really has none."], "caution": "Some of these results are doubtful; see the notes after them.", "structure": {"cell": {"a": 2.946, "c": 18.313}, "sites": [["Ag", "3a", 0, 0, 0], ["Ni", "3b", 0, 0, 0.5], ["O", "6c", 0, 0, 0.1124]], "relaxed_in": "r²SCAN+U (U = 2.4 eV on Ni)", "starting_structure": "a calculated one from the Materials Project"}, "values": {"sites": {"Ag": {"Vzz_1e21_V_per_m2": -17.0, "asymmetry": 0.0}, "Ni": {"Vzz_1e21_V_per_m2": 0.06, "asymmetry": 0.01, "isotope": "61Ni", "quadrupole_coupling_size_MHz": 0.232, "highest_NQR_line_MHz": 0.116}, "O": {"Vzz_1e21_V_per_m2": 1.8, "asymmetry": 0.0, "Vzz_axis": "along c (towards a neighbouring Ag)", "isotope": "17O", "quadrupole_coupling_size_MHz": 1.11, "highest_NQR_line_MHz": 0.334}}}, "ground_state": {"method": "r²SCAN+U", "program": "our DFT code", "energy_above_hull_meV_per_atom": 0, "magnetic_order": "ferromagnetic", "kind_of_order_is_decided_in_this_method": false}, "notes_on_the_results": {"notes": ["By Löwdin's projections, O's p orbital along the axis of Vzz holds 1.66 electrons, and the two across it 1.69 each on average. These counts move charge from anions to cations, so they compare only between sites with like neighbours, and to about 0.03 electron. In our tests an imbalance of under 0.2 electron followed the gradient poorly.", "At Ag and Ni, a coarser mesh of k-points may change the gradient by up to a quarter, or by 0.04 × 10²¹ V/m² where it is small.", "The remaining notes are on the crystal's structure and ground state.", "The crystal's relaxation began in space group C2/m with 4 atoms in the primitive cell, and ended within 0.03 Å of the higher symmetry of space group R-3m.", "A state with opposed spins, which keeps the starting structure's unequal bonds, lies a little higher, and the real crystal may be in it.", "The electrons with a U may settle in several states, and this is the lowest that a search found in this cell.", "The crystal comes out as a metal with its U, which suits insulators: a U favours moments, and an order of charges or orbitals that would open a gap can be missed."]}, "run_times": {"this_property": ["Our DFT code, r²SCAN+U single point with electric field gradients, 2 runs (4 atoms, spin-polarised): 84 s (8,624 k-points) and 4.1 min (24,000 k-points) on 16 vCPUs (Intel Xeon).", "Our DFT code, r²SCAN+U single point (4 atoms, 5,408 k-points, spin-polarised): 95 s on 16 vCPUs (Intel Xeon).", "Together these used 1.9 vCPU-hours."]}}